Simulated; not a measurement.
{"material": "amorphous SiO₂/largely crystalline HfO₂ with an oxide layer of 75% Ac and 25% Sr", "family": "dipole layers between amorphous silica and largely crystalline hafnia", "design": {"dopant": "Ac", "codopant": "Sr", "share": 25}, "added_cations_1e14_per_cm2": {"Ac": 5.44, "Sr": 1.81}, "method": "Learned potentials made this structure. NEP89 quenched the two films, and PET-MAD relaxed them, and then, with every mass set to 25 u, melted the middle of the stack at 5000 K, held it at 3200 K for 4.5 ps, cooled it to 1400 K in 9 ps and then to 100 K, and relaxed it. r²SCAN at 500 eV (PAW, Γ point, dipole correction) then relaxed it for up to 12 steps, towards 0.12 eV/Å. Atoms tagged 0 stayed where the potentials put them, and those tagged 2 moved as one body. The undoped stacks' and crystalline oxides' values were calculated beforehand in the DFT code, with the same PAW files. A threshold shift is the vacuum step of a blank, which is the same stack with a layer of HfO₂, less this stack's.", "check_against_measurements": "This method missed its check: for six elements, differences between mean shifts were 0.32 V off, where 0.25 was allowed and predicting no change gives 0.44. That supports a large change's direction, and not its size. The other quantities are unchecked. No measured shift was compared for Ac. Measured with Sr alone, in other stacks: the most negative of five caps of unknown dose (Kirsch et al., Applied Physics Letters, 2008), whose shifts were 0.25 to 0.6 V in size (Sivasubramani et al., VLSI Symposium 2007).", "limits": "There is no silicon channel, gate metal or fixed charge, and the layer was put at the interface by hand. The potentials have no explicit long-range electrostatics. PET-MAD's energies favour large dipoles more than r²SCAN's do, so it probably exaggerates differences between layers. The slab's free faces can set its gap. The melt's height is fixed by an assumed volume for each oxide, which the added thickness mostly repeats.", "note": "This is one small glass. Its step scatters from glass to glass by 0.6 to 1.2 V, depending on the layer, so only the mean of many is a prediction. A state's shares are as the DFT code divides it among the atoms, and another division would give other shares.", "zero_of_the_shifts": "The blank only adds HfO₂ to HfO₂, which should shift nothing, yet its vacuum step lies 0.26 ± 0.05 V from that of the stack with no layer, for an unknown cause. So the zero of these shifts is unsure by about that much, and those from the blank were mostly more negative than the measured ones.", "threshold_shift_of_all_cells_V": {"mean": -0.721, "standard_error": 0.079, "cells": 128, "mean_from_the_stack_with_no_layer": -0.456}, "r2SCAN": {"vacuum_step_hafnia_less_silica_eV": -0.811, "slab_gap_eV": 3.925, "highest_filled_state_shares": {"O": 0.95, "Si": 0.04, "Hf": 0.0, "Ac": 0.0, "Sr": 0.01}, "lowest_empty_state_shares": {"O": 0.39, "Si": 0.0, "Hf": 0.61, "Ac": 0.0, "Sr": 0.0}, "threshold_shift_V": -0.748, "largest_force_left_eV_per_angstrom": 0.044, "dopants": {"Ac": {"effective_coordination_number": 5.58, "oxygen_bond_angstrom": 2.521, "share_of_its_oxygens_on_Si": 0.59, "share_of_its_oxygens_on_Hf": 0.52}, "Sr": {"effective_coordination_number": 5.01, "oxygen_bond_angstrom": 2.465, "share_of_its_oxygens_on_Si": 1.0, "share_of_its_oxygens_on_Hf": 0.2}}, "Si_O_Si_bridges": 39, "oxygens_on_one_Si": 18, "O_O_bonds": 0}, "structure_from_the_learned_potentials": {"cell_angstrom": [10.5, 10.5, 30.0], "elements": "O O Si O O O O Si Si O O Si O O O Si O O Si Si Si O O Si O O O Si O O Si Si O O O O O Si Si O O O Si Si O O Si O O Si O O O O O O O O O Si O Si Si O O O O Si Si O O Si O Hf O Hf O Hf Hf O O Hf Hf O O O O Hf O O O O O O O Hf O Hf O Hf O Hf O O Hf O O Hf O O O Hf O Hf O O O O O Hf O O O Hf O O O O Hf Hf O Hf Hf Hf O O O Hf O O O O O Hf O O O Ac O O Ac Sr O O Ac Sr Ac O O O O Ac Ac", "tags": "0111010001010011100100100000110011000100101011101110101000011010111101111122111211212222112221121111121221112222222211111211121212211212222112221111111111111111111", "positions_angstrom": [[2.293, 9.936, 7.338], [8.008, 0.534, 9.919], [4.221, 6.419, 11.754], [3.01, 5.683, 10.866], [10.026, 10.475, 7.543], [9.272, 4.905, 11.542], [7.614, 9.796, 6.234], [3.198, 8.731, 6.743], [0.568, 2.601, 8.811], [4.261, 7.513, 18.388], [9.346, 1.275, 5.446], [4.361, 10.45, 16.863], [1.461, 1.271, 8.819], [9.196, 4.045, 5.578], [8.077, 2.515, 11.698], [6.686, 6.056, 9.877], [5.217, 9.409, 15.969], [6.15, 9.936, 8.39], [1.002, 10.329, 8.237], [7.85, 4.097, 11.672], [3.392, 6.002, 7.62], [3.493, 7.612, 7.896], [7.191, 4.527, 13.087], [0.441, 7.893, 5.943], [5.853, 1.203, 6.428], [0.282, 7.858, 7.585], [1.754, 5.787, 7.686], [6.083, 5.442, 6.885], [8.061, 6.856, 10.208], [5.581, 0.115, 10.876], [0.398, 6.431, 8.395], [9.341, 2.633, 6.367], [6.928, 4.53, 10.408], [3.406, 3.094, 10.859], [2.081, 8.043, 5.671], [0.166, 2.857, 7.269], [4.703, 9.292, 6.262], [2.989, 4.293, 9.913], [6.062, 10.117, 6.773], [10.09, 9.16, 5.362], [5.321, 3.523, 14.697], [6.029, 2.026, 8.889], [5.856, 4.874, 13.943], [9.2, 10.286, 6.138], [1.178, 9.49, 9.607], [1.442, 3.853, 9.445], [0.454, 0.485, 12.984], [9.614, 5.577, 7.799], [9.715, 0.514, 11.89], [4.43, 2.128, 14.709], [9.895, 2.375, 9.897], [6.267, 6.156, 8.328], [4.666, 5.396, 12.953], [4.55, 5.86, 6.418], [4.984, 1.046, 13.688], [10.116, 6.56, 5.431], [7.469, 5.895, 6.112], [5.995, 3.833, 6.889], [8.076, 2.392, 7.346], [6.422, 0.531, 9.586], [3.824, 7.873, 12.294], [9.087, 5.544, 6.223], [8.95, 1.444, 10.838], [3.85, 4.76, 8.589], [0.471, 9.493, 13.616], [1.817, 0.795, 12.191], [5.512, 6.679, 10.79], [9.393, 6.491, 11.078], [6.465, 2.39, 7.371], [4.418, 1.456, 16.23], [0.199, 6.554, 10.006], [0.927, 5.704, 14.833], [6.312, 4.7, 20.981], [8.153, 0.249, 20.448], [4.634, 0.599, 22.628], [8.126, 1.861, 24.207], [1.262, 7.374, 18.583], [1.073, 6.238, 20.471], [2.812, 3.64, 19.296], [6.372, 3.012, 24.636], [2.852, 7.422, 20.617], [9.937, 8.332, 18.213], [9.872, 4.447, 23.105], [9.883, 9.817, 21.082], [4.634, 5.849, 22.623], [9.879, 0.571, 24.582], [1.123, 0.604, 22.624], [4.628, 7.109, 24.205], [9.79, 3.012, 17.479], [9.947, 6.443, 15.033], [9.882, 8.262, 24.634], [8.13, 8.577, 22.821], [4.631, 8.576, 22.816], [4.373, 2.455, 19.856], [6.323, 4.025, 17.382], [4.627, 1.861, 24.208], [8.349, 9.556, 18.837], [4.587, 6.311, 20.493], [8.5, 6.865, 17.764], [6.194, 3.553, 19.265], [5.004, 10.386, 18.432], [1.124, 1.862, 24.206], [8.188, 4.393, 19.202], [1.123, 3.328, 22.815], [1.125, 7.112, 24.201], [2.953, 10.221, 20.554], [2.839, 3.577, 17.335], [10.032, 3.406, 19.398], [6.383, 0.571, 24.579], [4.626, 3.323, 22.813], [2.876, 5.819, 24.567], [9.879, 9.699, 23.108], [8.122, 5.855, 22.624], [2.875, 4.442, 23.102], [8.124, 3.328, 22.817], [1.118, 5.852, 22.621], [4.511, 4.938, 19.04], [2.846, 4.837, 20.99], [6.356, 9.863, 20.988], [9.536, 8.332, 14.438], [1.047, 4.776, 19.09], [2.876, 8.259, 24.633], [9.621, 1.703, 20.349], [4.886, 0.605, 20.355], [9.914, 4.734, 21.038], [6.377, 5.819, 24.581], [9.874, 8.923, 16.338], [6.376, 8.261, 24.638], [2.683, 8.731, 18.872], [6.382, 9.694, 23.11], [8.134, 0.604, 22.626], [0.904, 0.524, 20.474], [8.133, 5.991, 20.505], [6.375, 4.446, 23.107], [6.786, 1.675, 19.839], [9.874, 3.013, 24.634], [2.876, 0.57, 24.575], [8.128, 7.109, 24.209], [2.875, 3.011, 24.632], [0.534, 4.137, 15.15], [9.743, 7.175, 20.202], [1.128, 8.579, 22.811], [9.873, 5.82, 24.577], [2.879, 9.695, 23.108], [2.923, 2.653, 14.47], [6.202, 5.902, 15.128], [1.384, 5.762, 13.274], [8.425, 4.815, 16.477], [9.656, 7.483, 12.281], [7.714, 8.854, 14.19], [6.529, 8.304, 17.792], [3.266, 0.697, 10.385], [2.842, 10.01, 17.195], [0.817, 9.853, 18.894], [5.711, 9.443, 13.214], [1.446, 8.193, 11.609], [1.518, 3.452, 12.728], [6.459, 7.091, 20.073], [2.085, 6.265, 15.786], [1.413, 2.186, 19.425], [0.232, 1.651, 14.072], [1.201, 2.056, 16.297], [4.076, 5.463, 16.617]]}, "structure_after_r2SCAN": {"cell_angstrom": [10.5, 10.5, 30.0], "elements": "O O Si O O O O Si Si O O Si O O O Si O O Si Si Si O O Si O O O Si O O Si Si O O O O O Si Si O O O Si Si O O Si O O Si O O O O O O O O O Si O Si Si O O O O Si Si O O Si O Hf O Hf O Hf Hf O O Hf Hf O O O O Hf O O O O O O O Hf O Hf O Hf O Hf O O Hf O O Hf O O O Hf O Hf O O O O O Hf O O O Hf O O O O Hf Hf O Hf Hf Hf O O O Hf O O O O O Hf O O O Ac O O Ac Sr O O Ac Sr Ac O O O O Ac Ac", "tags": "0111010001010011100100100000110011000100101011101110101000011010111101111122111211212222112221121111121221112222222211111211121212211212222112221111111111111111111", "positions_angstrom": [[2.293, 9.936, 7.338], [7.995, 0.568, 9.812], [4.108, 6.552, 11.61], [2.911, 5.813, 10.728], [10.026, 10.475, 7.543], [9.172, 4.975, 11.496], [7.614, 9.796, 6.234], [3.198, 8.731, 6.743], [0.568, 2.601, 8.811], [4.039, 7.847, 18.138], [9.346, 1.275, 5.446], [4.048, 10.697, 16.576], [1.461, 1.271, 8.819], [9.196, 4.045, 5.578], [8.008, 2.575, 11.604], [6.605, 6.146, 9.879], [4.926, 9.67, 15.696], [6.15, 9.936, 8.39], [1.002, 10.329, 8.237], [7.755, 4.153, 11.636], [3.392, 6.002, 7.62], [3.493, 7.612, 7.896], [7.132, 4.562, 13.07], [0.441, 7.893, 5.943], [5.853, 1.203, 6.428], [0.282, 7.858, 7.585], [1.754, 5.787, 7.686], [6.083, 5.442, 6.885], [7.995, 6.917, 10.146], [5.566, 0.144, 10.843], [0.398, 6.431, 8.395], [9.341, 2.633, 6.367], [6.779, 4.624, 10.438], [3.368, 3.22, 10.9], [2.081, 8.043, 5.671], [0.166, 2.857, 7.269], [4.703, 9.292, 6.262], [2.953, 4.36, 9.903], [6.062, 10.117, 6.773], [10.09, 9.16, 5.362], [5.13, 3.648, 14.491], [6.029, 2.026, 8.889], [5.721, 4.975, 13.774], [9.2, 10.286, 6.138], [1.13, 9.483, 9.59], [1.413, 3.874, 9.43], [0.268, 0.569, 12.947], [9.614, 5.577, 7.799], [9.549, 0.49, 11.837], [4.132, 2.34, 14.414], [9.9, 2.398, 9.91], [6.267, 6.156, 8.328], [4.589, 5.486, 12.737], [4.55, 5.86, 6.418], [4.591, 1.237, 13.368], [10.116, 6.56, 5.431], [7.469, 5.895, 6.112], [5.995, 3.833, 6.889], [8.076, 2.392, 7.346], [6.403, 0.537, 9.561], [3.672, 7.963, 12.212], [9.087, 5.544, 6.223], [8.88, 1.471, 10.779], [3.85, 4.76, 8.589], [0.308, 9.607, 13.634], [1.609, 0.882, 12.142], [5.405, 6.865, 10.671], [9.312, 6.567, 11.031], [6.465, 2.39, 7.371], [4.094, 1.687, 15.946], [0.141, 6.581, 9.993], [0.669, 5.882, 14.598], [6.075, 5.127, 20.638], [7.894, 0.659, 20.142], [4.388, 1.045, 22.298], [7.88, 2.307, 23.877], [1.028, 7.715, 18.333], [0.866, 6.587, 20.175], [2.58, 4.005, 18.996], [6.126, 3.458, 24.306], [2.624, 7.804, 20.345], [9.695, 8.673, 18.152], [9.626, 4.893, 22.774], [9.632, 10.206, 20.756], [4.387, 6.295, 22.292], [9.633, 1.016, 24.251], [0.876, 1.05, 22.293], [4.382, 7.554, 23.874], [9.583, 3.264, 17.224], [9.67, 6.578, 14.854], [9.635, 8.708, 24.304], [7.883, 9.023, 22.49], [4.384, 9.022, 22.485], [4.113, 2.808, 19.603], [6.049, 4.267, 17.095], [4.38, 2.307, 23.877], [8.091, 9.955, 18.569], [4.381, 6.703, 20.142], [8.223, 7.066, 17.944], [5.928, 3.889, 18.974], [4.667, 10.663, 18.143], [0.877, 2.308, 23.876], [7.935, 4.62, 18.904], [0.877, 3.774, 22.484], [0.879, 7.558, 23.87], [2.699, 10.572, 20.288], [2.636, 3.883, 17.06], [9.817, 3.749, 19.108], [6.136, 1.017, 24.248], [4.38, 3.769, 22.482], [2.629, 6.265, 24.236], [9.632, 10.145, 22.777], [7.875, 6.3, 22.293], [2.628, 4.888, 22.772], [7.877, 3.773, 22.486], [0.871, 6.298, 22.29], [4.266, 5.286, 18.73], [2.598, 5.221, 20.686], [6.112, 10.264, 20.69], [9.289, 8.458, 14.305], [0.823, 5.128, 18.778], [2.63, 8.705, 24.302], [9.391, 2.075, 20.076], [4.629, 0.964, 20.04], [9.666, 5.128, 20.701], [6.13, 6.265, 24.25], [9.428, 8.972, 16.24], [6.13, 8.707, 24.307], [2.456, 9.055, 18.61], [6.135, 10.14, 22.78], [7.888, 1.05, 22.295], [0.664, 0.892, 20.164], [7.912, 6.385, 20.02], [6.128, 4.892, 22.776], [6.501, 2.003, 19.488], [9.627, 3.459, 24.304], [2.63, 1.016, 24.244], [7.881, 7.555, 23.878], [2.629, 3.457, 24.302], [0.281, 4.314, 14.86], [9.577, 7.595, 20.065], [0.882, 9.025, 22.48], [9.626, 6.266, 24.246], [2.633, 10.141, 22.777], [2.658, 2.943, 14.22], [6.03, 6.075, 14.899], [1.12, 5.972, 13.036], [8.201, 4.996, 16.238], [9.48, 7.615, 12.199], [7.455, 8.934, 14.155], [6.358, 8.659, 17.477], [3.273, 0.869, 10.569], [2.531, 10.235, 16.849], [0.586, 10.212, 18.589], [5.456, 9.56, 13.17], [1.308, 8.294, 11.646], [1.136, 3.609, 12.524], [6.211, 7.524, 19.793], [1.799, 6.511, 15.53], [1.193, 2.534, 19.131], [-0.04, 1.783, 13.948], [1.057, 2.258, 16.115], [3.86, 5.782, 16.308]]}, "run_times": ["melt and quench of 2 cells with the learned potential PET-MAD, 64 runs (163 atoms): 2,123 to 6,211 s each on 4 vCPUs (AMD EPYC, Intel Xeon).", "r²SCAN relaxation, 128 runs (163 atoms): 343 to 2,501 s each on 16 vCPUs (AMD EPYC, Intel Xeon).", "HSE06 single point, 4 runs (163 atoms): 776 to 2,224 s each on 16 vCPUs (AMD EPYC, Intel Xeon)."]}